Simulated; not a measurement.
{"formula": "Y2Mo3O12", "space_group": "Pba2", "property": "point defect", "of": {"defect": "Mo on Y's site", "site": ["Y", "4c", 0.1878, 0.5038, 0.4744]}, "method": {"name": "r²SCAN supercell at one k-point, searched from several starting structures in PBEsol, corrected for its size, and set against HSE06's band edges", "program": "VASP 6.6.1, with our DFT code for the band edges and the permittivity, and pydefect 0.10.1 for the correction"}, "notes": ["Where Mo has a partly filled d or f shell, its levels are less sure, since r²SCAN misplaces such a shell.", "The remaining notes are on the crystal's structure and ground state.", "A real form can lie above another if it is made at high pressure or temperature. DFT can also misrank two forms, as r²SCAN puts rutile above anatase, and hcp Co above bcc.", "In a wide-gap oxide of Ti, V, Nb, Ta, Mo or W, the gap in r²SCAN is typically 0 to 15% below the measured edge of absorption, by our tests."], "caution": "Some of these results are doubtful; see the notes after them.", "values": {"host_band_gap_eV": 5.03, "stable_charges": [3, 2, 1, 0], "transition_levels": [{"charges": "+3/+2", "above_valence_band_eV": 1.25, "below_conduction_band_eV": 3.79}, {"charges": "+2/+1", "above_valence_band_eV": 2.0, "below_conduction_band_eV": 3.03}, {"charges": "+1/0", "above_valence_band_eV": 3.31, "below_conduction_band_eV": 1.72}], "formation_energy_with_fermi_level_at_valence_band_top_eV": {"+3": -4.69, "+2": -3.44, "+1": -1.44, "0": 1.87, "-1": 7.0}, "formation_energy_with_fermi_level_in_mid_gap_eV": 1.07, "growth_for_these_energies": {"favours_the_defect": "most", "chemical_potentials_from_elements_at_0_K_eV": {"Mo": -2.0, "Y": -7.16}, "in_equilibrium_with": ["solid MoO₂ from the Materials Project", "solid YMo₁₆O₄₄ (structure by analogy)"]}, "opposite_growth": {"chemical_potentials_from_elements_at_0_K_eV": {"Mo": -5.4, "Y": -8.44}, "in_equilibrium_with": ["O₂ gas at 1000 K and 1 bar", "solid Y₂MoO₆ from the Materials Project"], "adds_to_formation_energy_eV": 2.11}, "unpaired_electrons": {"+3": 0, "+2": 1, "+1": 2, "0": 3}, "capture_of_a_carrier": {"charge_before": 2, "captures": "electron", "zero_phonon_line_eV": 3.03, "relaxation_energy_eV": 0.68, "mean_phonon_energy_meV": 93, "huang_rhys_factor": 7.2, "classical_barrier_to_nonradiative_capture_eV": 2.05, "emission_peak_if_radiative_eV": 2.35, "emission_width_at_300_K_eV": 0.61}}, "structure": {"cell": {"a": 10.319, "b": 10.353, "c": 10.601}, "sites": [["Y", "4c", 0.0067, 0.1876, 0], ["Y", "4c", 0.1878, 0.5038, 0.4744], ["Mo", "4c", 0.0026, 0.7937, 0.38], ["Mo", "4c", 0.205, 0.5119, 0.0936], ["Mo", "4c", 0.2422, 0.7563, 0.7368], ["O", "4c", 0.0065, 0.3726, 0.4284], ["O", "4c", 0.0224, 0.1951, 0.2166], ["O", "4c", 0.1188, 0.1168, 0.4566], ["O", "4c", 0.1141, 0.3854, 0.0278], ["O", "4c", 0.122, 0.8291, 0.8306], ["O", "4c", 0.1279, 0.9945, 0.0476], ["O", "4c", 0.1446, 0.1807, 0.837], ["O", "4c", 0.1546, 0.665, 0.0419], ["O", "4c", 0.1589, 0.8475, 0.4185], ["O", "4c", 0.1695, 0.6421, 0.6363], ["O", "4c", 0.1823, 0.3746, 0.6427], ["O", "4c", 0.1921, 0.5105, 0.2583]], "relaxed_in": "r²SCAN", "starting_structure": "a measured one from the Crystallography Open Database"}, "ground_state": {"method": "r²SCAN", "program": "our DFT code", "energy_above_hull_meV_per_atom": 7, "magnetic_order": "none"}, "notes_on_the_results": {"notes": ["Charges from +3 to −1 were calculated, in a supercell of 68 atoms whose images lie 10.3 Å apart. There, at one mean-value k-point, away from Γ, VASP relaxed 21 defect structures with PBEsol, and then, with r²SCAN, the best at each charge that the defect held. A relaxation stops, often at its first step in the second functional, once it is predicted to gain under 4 meV more in the first or 8 meV in the second, and that gain is counted. One that runs out of steps may have up to 50 meV left. The size correction (after Kumagai and Oba) uses a static permittivity of 8.2 to 8.4 by axis. Of two sites it is on the one that is lowest at a charge of +3, by 0.06 eV in PBEsol. Its other charges were started only there, and on another site its levels may differ.", "Aligned by the mean electrostatic potential, HSE06's valence-band top lies 0.70 eV below r²SCAN's, and its conduction-band bottom 0.36 eV above r²SCAN's, whose gap is 3.97 eV with the supercell's settings. Unless it is said below, a deep level stays put while those edges move, so its depth changes by that edge's shift.", "No negative state was found to be stable in the gap (though the crossing (0/−1) lies only 0.10 eV inside the conduction band).", "At a charge of +3, it has 7 O at 1.89 to 2.22 Å, where Y had 7 O at 2.23 to 2.43 Å. At a charge of +2, with one unpaired electron and 85% of the atoms' spin on one Mo, it has 7 O at 1.96 to 2.26 Å, where Y had 7 O at 2.23 to 2.43 Å. At a charge of +1, with two unpaired electrons and 85% of the atoms' spin on one Mo, it has 7 O at 2.02 to 2.31 Å, where Y had 7 O at 2.23 to 2.43 Å. At a charge of 0, with three unpaired electrons and 78% of the atoms' spin on one Mo, it has 6 O at 2.02 to 2.16 Å, where Y had 7 O at 2.23 to 2.43 Å (of which 1 O is now 3.16 Å away), and lies 0.4 Å off the site.", "At a charge of +2 the defect can capture an electron from the conduction-band bottom, which frees 3.03 eV. The atoms then move, by 1.9 amu^½ Å in mass-weighted distance, and give 0.68 eV to phonons, so the emission peaks at 2.35 eV. Of that relaxation, 0.31 eV is the correction for the cell's size, mostly for the ions' polarisation beyond it. The motion and its forces are only those within the cell. By the forces that set off that motion, the phonons' mean energy is 93 meV, and so the Huang–Rhys factor is 7.2. That makes the band 0.59 eV wide at half its height in the cold, and 0.61 eV at 300 K. The two states' parabolas cross 2.0 eV up, which is the classical barrier to capture without light. Any error in HSE06's gap passes into these energies. Stiff modes rule the phonons' mean energy, so the Huang–Rhys factor is a lower bound. The electron is taken from its band's edge, though by this method it first traps itself in this crystal, by 0.75 eV, which would lower the zero-phonon line by as much. In our tests in GaN, this method's emission peaks were 0.15 to 0.9 eV too low.", "O₂ is taken as no richer than at 1000 K and 1 bar, and all else is at 0 K. With the Fermi level less than 1.72 eV above the valence-band top its energy is below zero, so it would form until it had pushed the Fermi level back.", "The size correction reaches 1.9 eV, so the energy at a charge of +3 is less sure. Each charge's spin was chosen at a k-point that splits degenerate levels, and in PBEsol unless another came close there, so a higher one may be the true one. Only the nearest neighbours are listed, so longer bonds may be left out. In such a compound of Mo, HSE06's gap may be too wide as well as too narrow, and the levels' depths err with it. The edges' error also passes into the formation energies of charged states, and of those with a shallow or localised carrier.", "The remaining notes are on the crystal's structure and ground state.", "The crystal lies 7 meV per atom above another structure of this formula, one built by analogy with a form of Sm₂Mo₃O₁₂, in space group C2/c."], "on_the_method": {"known_error": "This sort of defect wasn't checked systematically, but donors' levels deeper than 0.1 eV were 0.4 eV from measured ones on average, and anion vacancies' 0.6 eV; formation energies were 0.5 eV off for Schottky and Frenkel pairs, nearly all in halides, and a like calculation of neutral oxygen vacancies was 0.8 eV off."}}, "run_times": {"this_property": ["Our DFT code, r²SCAN single point (68 atoms, 3×3×3 k-mesh): 26 s on 16 vCPUs (AMD EPYC).", "Our DFT code, HSE06 single point with band energies (68 atoms, 4 k-points, bands at 2 k-points): 5.6 min on 32 vCPUs (AMD EPYC).", "Our DFT code, r²SCAN single point with band energies (68 atoms, 3×3×3 k-mesh, bands at 4 k-points): 28 s on 16 vCPUs (AMD EPYC).", "Our DFT code, r²SCAN DFPT Γ-point phonons, permittivity and Born charges with their ground state (68 atoms, 3×3×3 k-mesh, further k-points of its own for the field's response): 20 min on 16 vCPUs (AMD EPYC).", "pydefect, finite-size charge corrections, 25 runs: 2 to 3 s each on 4 vCPUs (Intel Xeon), summing to 56 s.", "Its runs, timed or not, include those on the perfect crystal, and any on an element, but not those behind its hull of competing phases."]}}